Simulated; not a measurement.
{"formula": "Hg2BeTe3", "space_group": "Cmc2_1", "property": "electric field gradients and quadrupole couplings", "method": {"name": "r²SCAN+rVV10", "program": "dft", "known_error": "These runs use's own PAW data, which differ from the ground state's."}, "notes": ["The gradients are for atoms at rest. Vzz is the tensor's principal value of largest size. A coupling is the size of eQVzz/h, for the isotope's tabulated quadrupole moment Q (Stone, IAEA, INDC(NDS)-0833, 2021). A site's number counts its element's sites in the structure's order.", "Spin–orbit coupling is left out, which can move the gradients at and beside Hg and Te. In our tests it moved some heavy elements' by next to nothing, and Bi's in Bi₂Se₃ by over half.", "We haven't compared a gradient at Hg with measurement, so the known error doesn't cover it.", "The remaining notes are on the crystal's structure and ground state.", "Without spin–orbit coupling, a narrow gap in r²SCAN+rVV10 of a compound of Sb, Te, Hg or Tl can be too wide as well as too narrow.", "With spin–orbit coupling a gap in r²SCAN+rVV10 is usually too narrow, so it needn't be nearer the real one than the gap without."], "caution": "Some of these results are doubtful; see the notes after them.", "structure": {"cell": {"a": 13.107, "b": 7.596, "c": 7.193}, "sites": [["Hg", "8b", 0.159, 0.1715, 0], ["Be", "4a", 0, 0.3453, 0.4938], ["Te", "4a", 0, 0.3691, 0.8376], ["Te", "8b", 0.1504, 0.1854, 0.3912]], "relaxed_in": "r²SCAN+rVV10", "starting_structure": "a calculated one from the Open Quantum Materials Database"}, "values": {"sites": {"Hg": {"Vzz_1e21_V_per_m2": 2.08, "asymmetry": 0.96, "Vzz_axis": "towards a neighbouring Te", "isotope": "201Hg", "quadrupole_coupling_size_MHz": 19.5, "highest_NQR_line_MHz": 11.1}, "Be": {"Vzz_1e21_V_per_m2": 0.053, "asymmetry": 0.54, "isotope": "9Be", "quadrupole_coupling_size_MHz": 0.068, "highest_NQR_line_MHz": 0.036}, "Te1": {"Vzz_1e21_V_per_m2": -9.14, "asymmetry": 0.08}, "Te2": {"Vzz_1e21_V_per_m2": -7.99, "asymmetry": 0.11}}}, "ground_state": {"method": "r²SCAN+rVV10", "program": "dft", "energy_above_hull_meV_per_atom": 13, "magnetic_order": "none"}, "notes_on_the_results": {"notes": ["Where the asymmetry is near 1, Vzz's sign and axis say little."]}, "run_times": {"this_property": ["r²SCAN+rVV10 single point with electric field gradients (12 atoms, 120 k-points): 53 s on 4 vCPUs (Intel Xeon)."]}}